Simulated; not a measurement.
{"formula": "BaLaBi2S6", "space_group": "P2_1/c", "property": "spin–orbit splittings at the band edges", "method": {"name": "r²SCAN with spin–orbit coupling", "program": "dft", "known_error": "In our tests on 11 semiconductors with no atom heavier than tellurium, r²SCAN's split-off energies were typically 5% under the measured ones (in Carrier and Wei, arXiv:cond-mat/0403409), while its gaps are usually too narrow, and its spin splittings have had only one test against measurement (Sakano et al., arXiv:1205.3005)."}, "notes": ["The bands, and so the gap, were made self-consistent with spin–orbit coupling, with no atom moved.", "The crystal has an inversion, which with time reversal keeps every level twofold, so no band's spins are split.", "Coordinates of k are in the reciprocal axes of the conventional cell.", "The remaining notes are on the crystal's structure and ground state.", "Without spin–orbit coupling, the gap in r²SCAN+rVV10 of a compound of Pb, Bi or Po can be far wider than the real one, as it is in PbTe and Bi₂Te₃.", "With spin–orbit coupling a gap in r²SCAN+rVV10 is usually too narrow, so it needn't be nearer the real one than the gap without."], "caution": "The crystal's structure or ground state is in some doubt; see the notes after the results.", "structure": {"cell": {"a": 4.195, "b": 14.813, "c": 16.474, "beta": 92.64}, "sites": [["Ba", "4e", 0.2454, 0.2116, 0.3301], ["La", "4e", 0.2045, 0.1265, 0.5938], ["Bi", "4e", 0.2387, 0.6265, 0.47], ["Bi", "4e", 0.2597, 0.5207, 0.7003], ["S", "4e", 0.1811, 0.5383, 0.2029], ["S", "4e", 0.205, 0.084, 0.9104], ["S", "4e", 0.2504, 0.1689, 0.1311], ["S", "4e", 0.266, 0.7086, 0.0201], ["S", "4e", 0.2759, 0.6731, 0.7812], ["S", "4e", 0.3411, 0.0123, 0.4495]], "relaxed_in": "r²SCAN+rVV10", "starting_structure": "a calculated one from the Materials Project"}, "values": {"r²SCAN_gap_without_the_coupling_eV": 0.93, "r²SCAN_gap_with_the_coupling_eV": 0.61, "valence_top_at": "near k = (0.5, 0.33, 0)", "conduction_bottom_at": "near k = (0.01, 0, 0.25)", "valence_spin_splitting_meV": 0, "valence_spin_splitting_coefficient_α_eV_Å": 0, "conduction_spin_splitting_meV": 0, "conduction_spin_splitting_coefficient_α_eV_Å": 0}, "ground_state": {"method": "r²SCAN+rVV10", "program": "dft", "energy_above_hull_meV_per_atom": 0, "magnetic_order": "none"}, "notes_on_the_results": {"notes": ["Without the coupling, neither edge is a threefold level that lies clear of the other bands, so no split-off energy is given.", "The remaining notes are on the crystal's structure and ground state.", "The ground state's band edges weren't searched for again with spin–orbit coupling, so its gap with that may be too wide."]}, "run_times": {"this_property": ["r²SCAN single point (40 atoms, 8 k-points): 33 s on 4 vCPUs (AMD EPYC).", "r²SCAN single point (40 atoms, 40 k-points): 22 s on 16 vCPUs (AMD EPYC).", "r²SCAN single point with band energies, 3 runs (40 atoms, 28 k-points): from 25 s (bands at 20 k-points) to 80 s (bands at 79 k-points) on 16 vCPUs (AMD EPYC), summing to 2.4 min.", "r²SCAN+SOC single point with band energies (40 atoms, 20 k-points, with a search for the band edges over many further k-points): 96 s on 16 vCPUs (AMD EPYC).", "Together these used 73 vCPU-minutes."]}}